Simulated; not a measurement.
{"property": "binding energies and charge levels of a defect pair", "host": "monoclinic ZrO₂", "formula": "ZrO2", "space_group": "P2_1/c", "defect": "Cl on a site of O next to Sc on a site of Zr", "symbol": "Cl_O–Sc_Zr", "method": "The defects' values and the gaps are calculated by DFT, and not measured. The main ones are the hybrid HSE06's, with PBE0's and r²SCAN's beside them where those were obtained. The program is the DFT code, a plane-wave PAW code, at 420 eV, with one mean-value k-point in each supercell. In every functional the cell is held at r²SCAN's lattice, and the host's sites and the distances between them are r²SCAN's. At each charge r²SCAN relaxed many starts in the small cell (sites, bonds made or broken, spins and random moves), and the best of those in the main cell. HSE06 then relaxed the best few at the charges that might be stable, with further starts where a carrier might settle on one atom. PBE0, whose gap is wider, relaxed HSE06's lowest states again. Charged cells have Kumagai and Oba's correction (Phys. Rev. B 89, 195205), by our own code, with the static permittivity. Band edges are the perfect crystal's in the same functional, a hybrid's from a coarse mesh plus r²SCAN's change to a fine one, and they aren't shifted to the measured gap. As a check of the size, r²SCAN's lowest structures were relaxed again in the large cell. There is no spin–orbit coupling, dispersion term or vibrational energy. Each run's spin is collinear and fixed. Open shells with no net spin were tried only on dangling bonds in a covalent crystal, or where some moments had turned over by themselves. Holes on separate anions were mostly tried only with parallel spins, so their net spin is undecided.", "known_error": "Against 60 measured levels of pairs, most of them in Si and none a deep one in an oxide, this method's HSE06 missed by 0.09 eV on average and by at most 0.42, so close levels or spins may be in the wrong order, and 14 of the 60 came out metastable or at or beyond a band's edge. Against 18 measured binding energies HSE06 missed by 0.21 eV on average and by at most 0.74, nearly always binding too strongly. Other functionals' values weren't checked against measurements. Levels in wide-gap oxides and nitrides are probably less sure, since they move with the share of exact exchange. The large cell moved about 95% of r²SCAN's levels and bindings by 0.09 eV or less, though it tends to move a layered host's further. Searching 61 defects again, with three times the random moves, found a lower state in HSE06 for 5 of them, by 0.2 to 0.5 eV, and at 7 of 183 stable charges.", "definitions": "The two parts are nearest neighbours of their kinds of site, and an interstitial lies beside its partner or on an atom beside it. A binding energy is the separate parts' energy less the pair's, so it's positive where they attract. At a fixed charge the parts share it in the cheapest way that their counted states allow, which may leave a hole (h⁺) or an electron (e⁻) to the crystal. At a given Fermi level each has its own stable charge, and electrons come and go at that level. A neutral defect is the lowest of its neutral state and its charged ones with their carriers given to the crystal, at the band's edge or self-trapped. Each charge has the lowest sites, shape and spin that were found for it, so a level may join states on unlike sites. Levels are thermodynamic. Stable charges, structures and unlabelled values are HSE06's. A level at or just beyond an edge is of a localised state, and may lie inside the real gap, above all where HSE06's is too narrow. Another functional's values are for the same charges, from its own valence band, and may lie outside its own gap. They're left out where no such state was obtained in it, or its lowest isn't counted. A state isn't counted if a carrier has over 30% of its weight spread on the far half of the atoms, so shallow, hydrogen-like levels are missing, and such a donor or acceptor shows as charged across the gap. Nor is one in which the host breaks down at an extreme charge, by joining its anions with more holes than the parts bring or by further atoms leaving their sites, though most that have a milder charge's shape do count, as do most pairs with v_O at +2. Such states weren't searched in full. A state's energy is its cell's less the perfect cell's, with its electrons exchanged at the valence band's top and no reservoir for its atoms. Its nearest atoms are in Å from its middle. An atom's moment is the spin in its share of the cell, which can be a neighbour's dangling bond's. A small v is a vacancy.", "notes_with_values_in_HSE06_unless_they_name_another_method": ["Some of these results are doubtful; see the notes after them."], "band_gap_eV": {"HSE06": 5.21, "PBE0": 5.97, "r2SCAN": 4.16}, "binding_energies": {"at_fixed_charge": [{"reaction": "Cl_O(+3) + Sc_Zr(+1) → Cl_O–Sc_Zr(+4)", "doubt": "Undecided, since in HSE06 it would move by -1.1 eV with the rearranged states that aren't counted.", "binding_eV": {"HSE06": 1.02, "PBE0": 1.01}}, {"reaction": "Cl_O(+3) + Sc_Zr(-1) → Cl_O–Sc_Zr(+2)", "doubt": "Undecided, since in HSE06 it would move by -0.9 eV with the rearranged states that aren't counted.", "binding_eV": {"HSE06": 1.36, "PBE0": 1.37, "r2SCAN": 1.35, "r2SCAN_in_the_large_cell": 1.35}}, {"reaction": "Cl_O(+1) + Sc_Zr(-1) → Cl_O–Sc_Zr(0)", "binding_eV": {"HSE06": 0.71, "PBE0": 0.71, "r2SCAN": 0.68, "r2SCAN_in_the_large_cell": 0.69}}, {"reaction": "Cl_O(0) + Sc_Zr(-1) → Cl_O–Sc_Zr(-1)", "binding_eV": {"HSE06": 0.57, "PBE0": 0.57, "r2SCAN": 0.54, "r2SCAN_in_the_large_cell": 0.55}}], "by_fermi_level_in_HSE06": [{"fermi_level": "the host's own trapped hole's", "reaction": "Cl_O(+3) + Sc_Zr(+1) → Cl_O–Sc_Zr(+4)", "doubt": "Undecided, since in HSE06 it would move by -1.3 eV with the rearranged states that aren't counted.", "binding_eV": {"HSE06": 1.02}}, {"fermi_level": "mid-gap", "reaction": "Cl_O(+1) + Sc_Zr(-1) → Cl_O–Sc_Zr(0)", "binding_eV": {"HSE06": 0.71}}, {"fermi_level": "the conduction band's bottom", "reaction": "Cl_O(-1) + Sc_Zr(-1) → Cl_O–Sc_Zr(-1) + e⁻", "binding_eV": {"HSE06": 0.46}}], "between_neutral_defects_in_HSE06": {"binding_eV": {"HSE06": 4.98}, "with_their_carriers_in_the_crystal": []}}, "stable_charges_in_HSE06": [4, 2, 0, -1], "charge_transition_levels": [{"transition": "(+4/+2)", "above_valence_band_eV": {"HSE06": 0.29, "PBE0": 0.67, "r2SCAN": -0.42, "r2SCAN_in_the_large_cell": -0.43}, "below_conduction_band_in_HSE06_eV": 4.91}, {"transition": "(+2/0)", "above_valence_band_eV": {"HSE06": 0.88, "PBE0": 1.26, "r2SCAN": 0.15, "r2SCAN_in_the_large_cell": 0.16}, "below_conduction_band_in_HSE06_eV": 4.33}, {"transition": "(0/-1)", "above_valence_band_eV": {"HSE06": 5.0, "PBE0": 5.4, "r2SCAN": 4.18, "r2SCAN_in_the_large_cell": 4.18}, "below_conduction_band_in_HSE06_eV": 0.21}], "levels_of_metastable_charges_between": [{"transition": "(+4/+3)", "above_valence_band_eV": {"HSE06": 0.46, "r2SCAN": -0.42}, "below_conduction_band_in_HSE06_eV": 4.75}, {"transition": "(+3/+2)", "above_valence_band_eV": {"HSE06": 0.12, "r2SCAN": -0.42}, "below_conduction_band_in_HSE06_eV": 5.08}, {"transition": "(+2/+1)", "above_valence_band_eV": {"HSE06": 1.1, "r2SCAN": 0.21}, "below_conduction_band_in_HSE06_eV": 4.11}, {"transition": "(+1/0)", "above_valence_band_eV": {"HSE06": 0.66, "r2SCAN": 0.09}, "below_conduction_band_in_HSE06_eV": 4.55}], "parts_alone": {"Cl_O": {"stable_charges_in_HSE06": [3, 1, 0, -1], "charge_transition_levels": [{"transition": "(+3/+1)", "above_valence_band_eV": {"HSE06": 0.55, "PBE0": 0.93, "r2SCAN": -0.18, "r2SCAN_in_the_large_cell": -0.17}, "below_conduction_band_in_HSE06_eV": 4.65}, {"transition": "(+1/0)", "above_valence_band_eV": {"HSE06": 4.86, "PBE0": 5.26, "r2SCAN": 4.05, "r2SCAN_in_the_large_cell": 4.04}, "below_conduction_band_in_HSE06_eV": 0.35}, {"transition": "(0/-1)", "above_valence_band_eV": {"HSE06": 5.1, "PBE0": 5.52, "r2SCAN": 4.22, "r2SCAN_in_the_large_cell": 4.22}, "below_conduction_band_in_HSE06_eV": 0.11}], "levels_of_metastable_charges_between": [{"transition": "(+3/+2)", "above_valence_band_eV": {"HSE06": 0.73, "PBE0": 1.1, "r2SCAN": -0.15, "r2SCAN_in_the_large_cell": -0.14}, "below_conduction_band_in_HSE06_eV": 4.48}, {"transition": "(+2/+1)", "above_valence_band_eV": {"HSE06": 0.37, "PBE0": 0.75, "r2SCAN": -0.22, "r2SCAN_in_the_large_cell": -0.21}, "below_conduction_band_in_HSE06_eV": 4.83}]}, "Sc_Zr": {"stable_charges_in_HSE06": [1, 0, -1], "charge_transition_levels": [{"transition": "(+1/0)", "above_valence_band_eV": {"HSE06": 0.34, "PBE0": 0.73}, "below_conduction_band_in_HSE06_eV": 4.87}, {"transition": "(0/-1)", "above_valence_band_eV": {"HSE06": 0.58, "PBE0": 0.97, "r2SCAN": 0.08, "r2SCAN_in_the_large_cell": 0.07}, "below_conduction_band_in_HSE06_eV": 4.62}]}}, "states": [{"method": "HSE06", "charge": 4, "stable_for_fermi_levels_eV": [0.0, 0.29], "net_spin_μB": 0, "structure": "One Cl lies between the sites, with 2 O at 1.62 to 1.64 Å, 1 Sc at 2.43 Å and 3 Zr at 2.74 to 3.13 Å. One Sc lies 0.58 Å from a 7-fold site of Zr, with 6 O at 1.99 to 2.42 Å and 1 Cl at 2.43 Å. A 3-fold site of O is empty, 3.22 Å from the Cl and 2.49 Å from the Sc. Those two atoms are 2.43 Å apart.", "energy_eV": {"HSE06": 1535.912}, "of_which_Kumagai_Oba_correction_eV": 1.333, "nearest_atoms": ["Cl 1.02 0.21 -1.36", "Sc -1.17 0.30 -0.30", "O 0.62 -1.26 -0.79", "O 0.91 1.01 0.07", "O -2.03 -1.03 0.90", "O -1.41 1.72 -1.70", "O -1.78 1.73 1.01", "O -1.77 -0.92 -1.89", "O 1.50 2.04 -2.48", "O 1.04 -0.56 -3.48", "Zr 2.11 0.65 2.04", "Zr -1.20 -2.21 2.48", "O -0.20 -1.18 4.03", "O 0.66 1.91 2.60", "O 0.67 -3.02 2.59", "Zr 2.85 0.57 -3.36", "O 3.47 -0.95 -1.92", "O -3.96 1.17 0.02", "O 2.94 -0.95 0.71", "O 2.58 -0.86 3.35"], "next_state_found": {"method": "HSE06", "higher_by_eV": {"HSE06": 0.07}, "net_spin_μB": 0, "structure": "One Cl lies between the sites, with 3 O at 1.60 to 1.99 Å, 1 Sc at 2.58 Å and 3 Zr at 2.67 to 3.25 Å. One Sc lies 0.44 Å from a 7-fold site of Zr, with 6 O at 2.01 to 2.28 Å and 1 Cl at 2.58 Å. A 3-fold site of O is empty, 2.00 Å from the Cl and 2.43 Å from the Sc. Those two atoms are 2.58 Å apart."}}, {"method": "HSE06", "charge": 3, "stable_for_fermi_levels_eV": null, "net_spin_μB": 1, "structure": "One Cl lies between the sites, with 2 O at 1.68 to 2.14 Å, 1 Sc at 2.50 Å and 3 Zr at 2.69 to 3.13 Å. One Sc lies 0.44 Å from a 7-fold site of Zr, with 6 O at 1.98 to 2.37 Å and 1 Cl at 2.50 Å. A 3-fold site of O is empty, 1.79 Å from the Cl and 2.43 Å from the Sc. Those two atoms are 2.50 Å apart. Its largest moments, in μB, are 0.73 on O and 0.13 on Cl.", "energy_eV": {"HSE06": 1536.373}, "of_which_Kumagai_Oba_correction_eV": 0.728}, {"method": "HSE06", "charge": 2, "stable_for_fermi_levels_eV": [0.29, 0.88], "net_spin_μB": 0, "structure": "One Cl lies between the sites, with 1 O at 1.66 Å, 1 Sc at 2.45 Å and 2 Zr at 2.71 to 2.99 Å. One Sc lies 0.46 Å from a 7-fold site of Zr, with 6 O at 1.98 to 2.38 Å and 1 Cl at 2.45 Å. A 3-fold site of O is empty, 1.56 Å from the Cl and 2.43 Å from the Sc. Those two atoms are 2.45 Å apart.", "energy_eV": {"HSE06": 1536.497}, "of_which_Kumagai_Oba_correction_eV": 0.357, "nearest_atoms": ["Cl 0.74 -0.27 -0.77", "Sc -1.46 -0.40 0.30", "O 0.29 -1.83 -0.44", "O -2.72 -1.60 1.24", "O -2.19 1.14 1.45", "O -1.79 1.09 -1.20", "O -0.28 -0.99 1.98", "O -2.12 -1.51 -1.44", "O 2.72 1.13 1.31", "Zr 1.46 -0.08 2.50", "O 1.16 1.56 -2.10", "Zr 2.04 2.39 -0.33", "O 0.66 -1.21 -3.24", "O 0.16 3.16 -0.42", "Zr 2.37 -0.02 -2.92", "O 3.05 -1.53 -1.48", "O 0.28 1.50 3.04", "O 2.56 -1.58 1.18"], "next_state_found": {"method": "HSE06", "higher_by_eV": {"HSE06": 0.27}, "net_spin_μB": 0, "structure": "One Cl lies between the sites, with 1 O at 1.66 Å, 1 Sc at 2.59 Å and 2 Zr at 2.59 to 2.66 Å. One Sc lies 0.35 Å from a 7-fold site of Zr, with 6 O at 2.00 to 2.30 Å and 1 Cl at 2.59 Å. A 3-fold site of O is empty, 1.43 Å from the Cl and 2.39 Å from the Sc. Those two atoms are 2.59 Å apart."}}, {"method": "HSE06", "charge": 1, "stable_for_fermi_levels_eV": null, "net_spin_μB": 1, "structure": "One Cl lies 0.83 Å from a 3-fold site of O, with 8 O at 2.40 to 3.01 Å, 1 Sc at 2.41 Å and 3 Zr at 2.54 to 3.09 Å. One Sc lies 0.41 Å from a 7-fold site of Zr, with 6 O at 2.00 to 2.30 Å and 1 Cl at 2.41 Å. Those two atoms are 2.41 Å apart. Its largest moments, in μB, are 0.79 on O and 0.12 on Cl.", "energy_eV": {"HSE06": 1537.597}, "of_which_Kumagai_Oba_correction_eV": 0.091}, {"method": "HSE06", "charge": 0, "stable_for_fermi_levels_eV": [0.88, 5.0], "net_spin_μB": 0, "structure": "One Cl lies 0.43 Å from a 3-fold site of O, with 1 Sc at 2.39 Å, 2 Zr at 2.43 to 2.55 Å and 8 O at 2.67 to 3.02 Å. One Sc lies 0.44 Å from a 7-fold site of Zr, with 6 O at 2.01 to 2.69 Å and 1 Cl at 2.39 Å. Those two atoms are 2.39 Å apart.", "energy_eV": {"HSE06": 1538.256}, "of_which_Kumagai_Oba_correction_eV": 0, "nearest_atoms": ["Cl -0.58 -1.01 0.29", "Sc 0.58 1.01 -0.29", "O 1.65 2.34 -1.35", "O -1.27 1.81 -0.42", "O 1.18 2.19 1.32", "O 2.06 -0.40 -1.06", "O -0.22 0.18 -2.16", "Zr -2.75 -2.10 0.36", "Zr 0.06 -1.57 2.69", "O 1.61 -0.46 1.72", "O -1.41 -3.57 -0.31", "O -1.75 -2.62 2.24", "O 1.10 -3.11 1.39", "O -3.18 -0.52 -1.04"], "next_state_found": {"method": "HSE06", "higher_by_eV": {"HSE06": 0.09}, "net_spin_μB": 0, "structure": "One Cl lies 0.59 Å from a 3-fold site of O, with 1 Sc at 2.39 Å, 2 Zr at 2.43 to 2.59 Å and 8 O at 2.65 to 3.03 Å. One Sc lies 0.35 Å from a 7-fold site of Zr, with 6 O at 2.03 to 2.24 Å and 1 Cl at 2.39 Å. Those two atoms are 2.39 Å apart."}}, {"method": "HSE06", "charge": -1, "stable_for_fermi_levels_eV": [5.0, 5.21], "net_spin_μB": 1, "structure": "One Cl lies 0.48 Å from a 3-fold site of O, with 1 Sc at 2.40 Å, 2 Zr at 2.45 to 2.56 Å and 8 O at 2.69 to 3.03 Å. One Sc lies 0.40 Å from a 7-fold site of Zr, with 6 O at 2.02 to 2.61 Å and 1 Cl at 2.40 Å. Those two atoms are 2.40 Å apart. Its largest moments, in μB, are 0.37 on Zr.", "energy_eV": {"HSE06": 1543.254}, "of_which_Kumagai_Oba_correction_eV": 0.046, "nearest_atoms": ["Cl -0.58 -1.02 0.25", "Sc 0.58 1.02 -0.25", "O 1.64 2.37 -1.32", "O -1.27 1.83 -0.39", "O 1.18 2.23 1.33", "O 2.07 -0.36 -1.06", "O -0.21 0.22 -2.16", "Zr -2.76 -2.12 0.40", "Zr 0.05 -1.53 2.68", "O 1.59 -0.40 1.70", "O -1.36 -3.57 -0.34", "O -1.75 -2.60 2.25", "O 1.11 -3.07 1.39", "O -3.19 -0.47 -1.05"], "next_state_found": {"method": "HSE06", "higher_by_eV": {"HSE06": 0.26}, "net_spin_μB": 1, "structure": "One Cl lies 0.39 Å from a 3-fold site of O, with 1 Sc at 2.39 Å, 2 Zr at 2.43 to 2.55 Å and 8 O at 2.69 to 3.05 Å. One Sc lies 0.44 Å from a 7-fold site of Zr, with 6 O at 2.01 to 2.68 Å and 1 Cl at 2.39 Å. Those two atoms are 2.39 Å apart. Its largest moments, in μB, are 0.25 on Zr and 0.23 on Zr."}}, {"method": "HSE06", "charge": -2, "stable_for_fermi_levels_eV": null, "net_spin_μB": 0, "structure": "One Cl lies 0.48 Å from a 3-fold site of O, with 1 Sc at 2.40 Å, 2 Zr at 2.46 to 2.57 Å and 8 O at 2.71 to 3.05 Å. One Sc lies 0.38 Å from a 7-fold site of Zr, with 6 O at 2.03 to 2.59 Å and 1 Cl at 2.40 Å. Those two atoms are 2.40 Å apart.", "energy_eV": {"HSE06": 1548.513}, "of_which_Kumagai_Oba_correction_eV": 0.241}, {"method": "HSE06", "charge": -3, "stable_for_fermi_levels_eV": null, "net_spin_μB": 1, "structure": "One Cl lies 0.68 Å from a 3-fold site of O, with 3 Zr at 2.39 to 3.09 Å, 1 Sc at 2.51 Å and 7 O at 2.64 to 3.06 Å. One Sc lies on a 7-fold site of Zr, with 6 O at 2.08 to 2.29 Å and 1 Cl at 2.51 Å. Those two atoms are 2.51 Å apart. Its largest moments, in μB, are 0.32 on Zr and 0.22 on Zr.", "energy_eV": {"HSE06": 1554.259}, "of_which_Kumagai_Oba_correction_eV": 0.497}, {"method": "HSE06", "charge": -4, "stable_for_fermi_levels_eV": null, "net_spin_μB": 0, "structure": "One Cl lies 0.65 Å from a 3-fold site of O, with 3 Zr at 2.39 to 3.12 Å, 1 Sc at 2.51 Å and 7 O at 2.66 to 3.04 Å. One Sc lies on a 7-fold site of Zr, with 6 O at 2.08 to 2.31 Å and 1 Cl at 2.51 Å. Those two atoms are 2.51 Å apart.", "energy_eV": {"HSE06": 1559.779}, "of_which_Kumagai_Oba_correction_eV": 0.915}], "search": {"charges_tried": [-4, -3, -2, -1, 0, 1, 2, 3, 4, 5, 6, 7, 8], "r2SCAN_relaxations_in_the_small_cell": 790, "r2SCAN_relaxations_in_the_main_cell": 63, "HSE06_relaxations": 39}, "host_crystal": {"lattice": "relaxed in r²SCAN", "primitive_cell_Å": ["5.1540 0.0000 -0.0098", "0.0000 5.2256 0.0000", "-0.8618 0.0000 5.2606"], "atoms_Å": ["Zr 0.9036 0.2201 1.5249", "Zr 3.3885 5.0055 3.7259", "Zr 3.8195 2.8328 1.0956", "Zr 0.4727 2.3927 4.1552", "O -0.1904 3.8812 2.7459", "O 4.4826 1.3444 2.5049", "O 4.0516 1.2684 5.1352", "O 0.2405 3.9572 0.1156", "O 1.6574 0.8734 3.4432", "O 2.6348 4.3522 1.8076", "O 2.2039 3.4861 4.4379", "O 2.0883 1.7394 0.8129"], "static_permittivity_in_r2SCAN_xx_yy_zz": [22.5, 21.0, 16.8], "supercells": {"small": {"atoms": 72, "nearest_image_Å": 9.6}, "main": {"atoms": 144, "nearest_image_Å": 12.5, "matrix": [[-1, -2, -1], [1, -2, 1], [-2, 1, 1]], "k_point": [0.23, -0.23, 0.208]}, "large": {"atoms": 288, "nearest_image_Å": 16}}}, "notes_on_the_results": {"notes_with_values_in_HSE06_unless_they_name_another_method": ["Cl_O–Sc_Zr(+4) has a state in which atoms of the host have joined or left their sites, which isn't counted, whether the host or a guest holds the further holes. It would lie under the less positive charges for a Fermi level below 0.54 eV. The state that is given lies 0.50 eV above it.", "Cl_O–Sc_Zr(+5) has a state in which atoms of the host have joined or left their sites, which isn't counted, whether the host or a guest holds the further holes. It would lie under the less positive charges for a Fermi level below 0.24 eV.", "Cl_O(+3) has a state in which atoms of the host have joined or left their sites, which isn't counted, whether the host or a guest holds the further holes. It would lie under the less positive charges for a Fermi level below 0.82 eV. The state that is given lies 0.54 eV above it.", "Cl_O(+5) has a state in which atoms of the host have joined or left their sites, which isn't counted, whether the host or a guest holds the further holes. It would lie under the less positive charges for a Fermi level below 0.39 eV.", "Sc_Zr(+1) has a state in which atoms of the host have joined or left their sites to take the further holes, which isn't counted. It would lie under the less positive charges for a Fermi level below 1.00 eV. The state that is given lies 1.08 eV above it.", "Sc_Zr(+2) has a state in which atoms of the host have joined or left their sites to take the further holes, which isn't counted. It would lie under the less positive charges for a Fermi level below 0.79 eV.", "In HSE06 the host traps a hole by itself, 0.17 eV from the band's edge, so a further one that a defect holds no more than 0.05 eV deeper isn't counted."]}, "run_times": ["search of many r²SCAN relaxations, four at a time, in the small cell, 16 runs (72 atoms): 722 to 2,907 s each on 16 vCPUs (AMD EPYC, Intel Xeon).", "r²SCAN relaxation, in the main cell, 72 runs: 39 to 459 s each on 8 vCPUs (AMD EPYC, Intel Xeon).", "HSE06 band edges, in the primitive cell (12 atoms): 15 s on 32 vCPUs (AMD EPYC).", "r²SCAN band edges, in the primitive cell, 2 runs (12 atoms): 4 to 33 s each on 32 vCPUs (AMD EPYC).", "HSE06 relaxation, in the main cell, 40 runs: 6 to 29 s each on one H100.", "r²SCAN relaxation, in the large cell, 7 runs: 4 to 10 s each on one H100.", "PBE0 relaxation, in the main cell, 7 runs: 6 to 12 s each on one H100.", "PBE0 band edges, in the primitive cell (12 atoms): 13 s on 32 vCPUs (AMD EPYC)."]}